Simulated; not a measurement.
{"formula": "HfTi2AlN", "space_group": "Cmcm", "property": "orbital make-up of the electronic states", "method": {"name": "r²SCAN, with Löwdin's projections of the states", "program": "our DFT code", "known_error": "In our tests on 61 crystals, our DFT code and VASP agreed within 0.05 eV on a centre and 1 point on a share nine times in ten, but another choice of orbitals often changes a share by 10 to 60% of itself, and typically moves a centre by 0.1 eV, or by 0.3 for an early metal's d and 0.7 for a metal's p."}, "notes": ["Our DFT code projects the states on free atoms' orbitals, made orthogonal by Löwdin's method, and our own script averages over energy, so counts and shares are approximate.", "A shell's centre is the mean energy of the middle 80% of its filled states, over all its element's atoms, and its marks are the means around their 10% and 90% points. Its count includes its share of the bonds, so a formally empty shell has one too.", "What a shell has below the lowest energy that is counted, as in the 2s bands of N, O and F, is left out, so its count can be short.", "Energies are from the Fermi level, and states are counted down to −12 eV. A shell may have gaps between its marks, so its centre is a mean and needn't be a level. Weight in a distant band can pull a mark far out, and the centre too.", "Densities of states are of both spins, and are converged to about 5%, except beside narrow peaks and in dips. Those at the Fermi level are averaged over about 0.1 eV, so beside a steep edge they take in its tail.", "The rest of the states lies in shells that aren't named, such as most elements' outer s, or in no orbital, as between the atoms. Most metals' empty p shells aren't projected on, so their neighbours' counts and shares take in part of that weight.", "These states are calculated without spin–orbit coupling, which would split Hf 5d."], "structure": {"cell": {"a": 3.123, "b": 10.782, "c": 8.762}, "sites": [["Hf", "4c", 0, 0.0387, 0.25], ["Ti", "8f", 0, 0.3739, 0.0318], ["Al", "4c", 0, 0.7561, 0.25], ["N", "4a", 0, 0, 0]], "relaxed_in": "r²SCAN", "starting_structure": "a calculated one, made by putting other elements into a structure from the Materials Project or the Crystallography Open Database and relaxing it with the learned potential PET-OMat"}, "values": {"filled_shells": {"Hf 5d": {"electrons_per_atom": 2.9, "centre_eV": -2.36, "lower_mark_eV": -5.8, "upper_mark_eV": -0.5}, "Ti 3d": {"electrons_per_atom": 2.8, "centre_eV": -1.84, "lower_mark_eV": -5.4, "upper_mark_eV": -0.3}, "Al 3p": {"electrons_per_atom": 2.5, "centre_eV": -2.39, "lower_mark_eV": -5.4, "upper_mark_eV": -1.0}, "N 2p": {"electrons_per_atom": 4.1, "centre_eV": -5.23, "lower_mark_eV": -6.4, "upper_mark_eV": -3.7}}, "states_at_the_fermi_level_per_eV_per_atom": 0.45, "mean_states_per_eV_per_atom_in_ranges_from_the_fermi_level": {"−1.5 to 0 eV": 0.68, "−0.3 to 0 eV": 0.59, "0 to 0.3 eV": 0.4, "0 to 1.5 eV": 0.62}, "shares_at_the_fermi_level_percent": {"Ti 3d": 66, "Hf 5d": 22, "Al 3p": 6, "N 2p": 2, "the rest": 5}, "states_at_the_fermi_level_per_eV_per_atom_of_its_element": {"Hf 5d": 0.49, "Ti 3d": 0.74, "Al 3p": 0.14, "N 2p": 0.038}}, "ground_state": {"method": "r²SCAN", "program": "our DFT code", "energy_above_hull_meV_per_atom": 0, "magnetic_order": "none"}, "notes_on_the_results": {"notes": ["Within 1.5 eV of the Fermi level the density of states, per eV and atom and averaged over about 0.1 eV, is highest (0.92) at −1.40 eV. It stays above half of that from −2.48 to −0.03 eV, which reaches beyond those 1.5 eV. Within 1.5 eV of the Fermi level it is lowest (0.38) at +0.25 eV."]}, "run_times": {"this_property": ["Our DFT code, r²SCAN single point with density of states (10 atoms, 576 k-points, 3,872-point k-mesh for the density of states): 44 s on 16 vCPUs (AMD EPYC)."]}}